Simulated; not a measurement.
{"material": "amorphous As₃₅Sb₁₇Te₄₈", "family": "chalcogenide glasses", "design": {"Ge": 0, "As": 35, "Sb": 17, "Si": 0, "Ga": 0, "chalcogens": {"Te": 100}}, "nominal_atomic_percent": {"As": 35, "Sb": 17, "Te": 48.0}, "method": "One small cell of this glass, which a learned potential quenched from the melt. r²SCAN-D3 in the DFT code relaxed the atoms without spin, in a cell whose volume the potential had set, and HSE06 was run on the result. A gap lies between a cell's highest filled and lowest empty levels at Γ. The gap without tail states leaves about four orbitals per hundred atoms out of each band. The formation energy is from the elements' crystals, with no correction. The quench is many orders of magnitude faster than any real melt's, and the glass has no hydrogen or pores, so a deposited film may be denser or lighter. This composition may crystallise or unmix when it is really melted. In tests r²SCAN-D3 lowered the potential's resting cells by 20 to 75 meV/atom, so the potential's structures are approximate. No glass with Sb and without Ge was compared with measurements. In such selenides this potential has given Sb four Se at 2.72 Å, where measured Ge–Ga–Sb–Se glasses have three at 2.58 Å, so this network may be its artefact.", "check_against_measurements": "None of these values has been checked against measurements.", "atoms_in_the_cell": {"As": 28, "Sb": 14, "Te": 38}, "shows_crystalline_order": false, "formation_energy_ev_per_atom": 0.069, "r2scan_gap_ev": 0.331, "r2scan_gap_without_tail_states_ev": 1.029, "hse06_gap_ev": 0.521, "hse06_gap_without_tail_states_ev": 1.335, "relaxation": {"converged": true, "steps": 14, "energy_change_ev": -2.063, "largest_force_left_ev_per_angstrom": 0.058}, "structure_from_the_learned_potential": {"cubic_cell_side_angstrom": 13.694, "positions_angstrom": {"As": [[6.781, 8.997, 2.88], [5.742, 0.945, 5.106], [8.084, 7.308, 5.774], [8.931, 7.884, 3.475], [12.654, 13.689, 0.809], [8.316, 0.736, 10.965], [0.629, 7.968, 1.49], [12.922, 2.223, 13.416], [7.946, 6.523, 9.262], [4.7, 1.498, 2.946], [4.206, 13.686, 13.272], [3.698, 1.265, 6.539], [6.07, 0.229, 1.257], [4.071, 3.426, 7.771], [11.021, 12.072, 5.833], [2.579, 4.891, 6.328], [12.487, 10.583, 2.751], [0.72, 12.046, 0.051], [8.696, 5.705, 2.299], [4.874, 8.519, 8.767], [7.816, 9.005, 9.165], [11.147, 9.846, 4.726], [2.46, 13.346, 1.317], [2.585, 8.295, 7.706], [12.132, 12.863, 3.709], [0.827, 5.695, 0.308], [9.181, 9.128, 7.099], [11.185, 3.051, 1.414]], "Sb": [[10.139, 9.113, 10.776], [6.955, 6.125, 0.233], [13.441, 0.981, 10.519], [9.702, 0.686, 8.62], [6.62, 3.462, 3.063], [13.026, 11.799, 7.624], [1.565, 10.273, 4.377], [3.783, 2.671, 12.824], [5.687, 11.895, 5.117], [5.17, 13.16, 8.941], [1.578, 5.747, 10.185], [10.919, 1.949, 5.412], [12.839, 5.975, 4.725], [10.551, 10.211, 0.875]], "Te": [[0.194, 0.78, 7.662], [0.943, 13.085, 4.443], [2.197, 2.545, 10.431], [8.893, 1.114, 3.731], [1.717, 6.706, 3.629], [12.995, 5.472, 11.839], [7.169, 2.487, 0.402], [7.847, 11.381, 3.347], [2.837, 9.037, 0.527], [10.362, 12.854, 13.574], [3.737, 11.108, 2.391], [8.016, 3.347, 7.534], [13.109, 8.697, 6.062], [7.426, 12.442, 7.396], [11.298, 3.127, 9.528], [6.314, 11.639, 11.142], [9.964, 4.592, 5.853], [9.299, 6.458, 11.545], [3.074, 6.108, 12.658], [4.192, 9.865, 10.984], [1.493, 12.472, 11.264], [6.13, 1.91, 10.025], [11.184, 12.16, 9.781], [0.09, 4.857, 7.223], [11.087, 5.69, 1.179], [12.83, 2.901, 3.471], [5.402, 6.203, 9.966], [11.089, 7.822, 8.39], [5.695, 8.445, 5.674], [2.814, 10.814, 6.968], [6.932, 8.933, 0.184], [1.105, 8.594, 9.858], [2.356, 2.763, 4.801], [9.594, 2.938, 11.732], [12.461, 9.286, 12.721], [4.965, 5.64, 2.244], [5.875, 4.545, 6.178], [1.557, 2.65, 0.979]]}}, "structure_relaxed_by_dft": {"cubic_cell_side_angstrom": 13.694, "positions_angstrom": {"As": [[6.771, 9.015, 2.837], [5.773, 0.804, 5.096], [8.065, 7.264, 5.767], [8.876, 7.88, 3.431], [12.671, 0.154, 0.9], [8.168, 0.836, 10.843], [0.758, 8.085, 1.457], [12.858, 2.373, 13.447], [8.049, 6.411, 9.312], [4.972, 1.407, 2.826], [4.099, 13.571, 13.142], [3.506, 1.255, 6.121], [6.114, 0.127, 0.964], [4.175, 3.227, 7.544], [10.87, 11.951, 6.039], [2.692, 4.92, 6.314], [12.231, 10.684, 2.947], [0.673, 12.206, 0.141], [8.747, 5.704, 2.252], [5.23, 8.598, 8.631], [7.709, 8.869, 9.158], [10.991, 9.742, 4.899], [2.472, 13.494, 1.32], [2.732, 8.405, 7.64], [11.974, 12.915, 4.002], [0.725, 5.877, 0.205], [8.902, 9.279, 7.064], [11.279, 3.17, 1.567]], "Sb": [[9.852, 9.256, 11.183], [6.981, 6.135, 0.224], [13.38, 0.812, 10.541], [9.673, 0.573, 8.593], [6.9, 3.295, 2.915], [12.734, 11.475, 7.9], [1.507, 10.267, 4.185], [3.651, 2.529, 12.679], [5.559, 11.807, 5.084], [4.882, 12.96, 9.65], [1.865, 5.84, 10.158], [10.832, 2.027, 5.408], [12.908, 5.89, 4.628], [10.308, 10.517, 1.087]], "Te": [[0.325, 0.322, 7.824], [0.9, 13.057, 4.39], [2.092, 2.566, 10.322], [9.024, 1.018, 3.608], [1.765, 6.457, 3.41], [13.101, 5.961, 11.577], [7.007, 2.474, 0.072], [7.906, 11.356, 3.502], [3.095, 8.898, 0.54], [10.303, 13.12, 0.023], [3.772, 11.091, 2.289], [8.135, 3.459, 7.666], [13.158, 8.591, 5.912], [6.722, 11.996, 7.699], [11.047, 2.951, 9.395], [6.806, 11.82, 11.348], [9.927, 4.669, 5.82], [9.364, 6.459, 11.611], [3.149, 6.053, 12.686], [4.511, 10.075, 10.963], [1.344, 12.37, 11.303], [6.047, 2.066, 9.828], [11.096, 12.29, 10.121], [0.152, 4.713, 7.08], [11.28, 5.793, 1.247], [12.943, 2.86, 3.614], [5.394, 6.141, 9.697], [10.996, 8.429, 8.629], [5.692, 8.322, 5.782], [2.71, 10.841, 6.738], [7.037, 8.939, 0.205], [1.621, 8.791, 9.901], [2.798, 3.127, 4.374], [9.557, 2.816, 11.87], [12.114, 9.23, 13.012], [5.122, 5.623, 2.324], [6.04, 4.255, 5.941], [1.517, 2.633, 0.929]]}}, "run_times": ["a learned potential's quench at 0.5 K/ps in LAMMPS, 4 melts to a run, 4 runs (400 atoms): 6,191 to 6,491 s each on 4 vCPUs (AMD EPYC).", "a learned potential's quench of 6 small cells in LAMMPS (81 atoms): 261 s on 4 vCPUs (AMD EPYC).", "r²SCAN-D3 relaxation, 6 runs (80 to 81 atoms): 163 to 641 s each on 16 vCPUs (AMD EPYC).", "r²SCAN-D3 single point, 6 runs (80 to 81 atoms): 9 to 19 s each on 16 vCPUs (AMD EPYC, Intel Xeon).", "HSE06 single point, 6 runs (80 to 81 atoms): 25 to 57 s each on 16 vCPUs (AMD EPYC)."]}